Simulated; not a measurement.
{"formula": "MgCdSe2", "space_group": "P3m1", "property": "point defect", "of": {"defect": "N on Se's site", "site": ["Se", "1b", "1/3", "2/3", 0.1111]}, "method": {"name": "HSE06 supercell at one k-point, with the atoms held where r²SCAN+rVV10 left them after a search in PBEsol, and corrected for its size", "program": "VASP 6.6.1, with our DFT code for the band gap and the permittivities, and pydefect 0.10.1 for the correction", "known_error": "Only two deep acceptors' levels were checked, which were 0.06 and 0.13 eV deeper than measured; it binds localised holes less deeply than our study in r²SCAN, by up to 2 eV in the widest gaps."}, "notes": ["Charges from +3 to −1 were calculated, in a supercell of 48 atoms whose images lie 11.0 Å apart. There, at one mean-value k-point, away from Γ, VASP relaxed 20 defect structures with PBEsol, and then, with r²SCAN+rVV10, the best at each charge that the defect held. A relaxation stops, often at its first step in the second functional, once it is predicted to gain under 4 meV more in the first or 8 meV in the second, and that gain is counted. One that runs out of steps may have up to 50 meV left. The size correction (after Kumagai and Oba) uses a static permittivity of 7.8 to 8.2 by axis. Of two sites it is on the one that is lowest at a charge of −1, by 0.35 eV in PBEsol. Its other charges were started only there, and on another site its levels may differ.", "VASP then ran HSE06 on six of the defect's structures and on the perfect cell, with the atoms held. Those are the states that were stable in r²SCAN or might become so, and the hybrid hasn't tested any other charge. The valence-band top is the perfect cell's highest level, moved by r²SCAN's step from its k-point to the true top, and the gap of 2.4 eV is HSE06's by our DFT code.", "Only the nearest neighbours are listed, so longer bonds may be left out.", "The remaining notes are on the crystal's structure and ground state.", "The gap in r²SCAN+rVV10 is typically 20 to 30% too narrow, by our tests."], "caution": "Some of these results are doubtful; see the notes after them.", "structure": {"cell": {"a": 4.262, "c": 6.922}, "sites": [["Mg", "1a", 0, 0, 0], ["Cd", "1b", "1/3", "2/3", 0.4932], ["Se", "1a", 0, 0, 0.6285], ["Se", "1b", "1/3", "2/3", 0.1111]], "relaxed_in": "r²SCAN+rVV10", "starting_structure": "a calculated one from the Open Quantum Materials Database"}, "values": {"host_band_gap_eV": 2.36, "stable_charges": null, "transition_levels": [{"charges": "+3/+2", "above_valence_band_eV": 0.18, "below_conduction_band_eV": 2.18}, {"charges": "+2/0", "above_valence_band_eV": null, "below_conduction_band_eV": null}, {"charges": "0/-1", "above_valence_band_eV": 0.48, "below_conduction_band_eV": 1.88}]}, "ground_state": {"method": "r²SCAN+rVV10", "program": "our DFT code", "energy_above_hull_meV_per_atom": 13, "magnetic_order": "none"}, "notes_on_the_results": {"notes": ["The study in r²SCAN has these doubts. The closed shell at a charge of +1 came out unstable beside a stable open one, from whose structure it wasn't started. So a lower form or spin of it may have been missed, and its energy and levels aren't settled. The hybrid ran only on its structures, so a level beside a charge of +1 isn't settled here either.", "As the Fermi level rises through the gap, the defect's charge seems to go from +3 to +2, then 0, then −1. (+3/+2) lies 0.18 eV above the valence-band top and 2.18 eV below the conduction-band bottom. (+2/0) isn't settled, and came out 0.29 eV above the valence-band top and 2.07 eV below the conduction-band bottom. It takes more than one electron at once (negative U), and there the charge +1 lies 0.34 eV higher. (0/−1) lies 0.48 eV above the valence-band top and 1.88 eV below the conduction-band bottom.", "Counting from the valence-band top, the study from r²SCAN+rVV10's energies, in the same gap, has (+3/+2) at 0.05 eV; (+2/0) at 0.11 eV; (0/−1) at 0.37 eV. That study's energy at a charge of 0 isn't plain r²SCAN's, whose self-interaction tends to spread a carrier. The trapped hole's energy is taken from its orbital, as calculated in the same structure without that carrier. Not all of that study's levels are settled.", "At a charge of −1, it has 3 Mg at 2.03 Å and 1 Cd at 2.19 Å, where Se had 3 Mg at 2.58 Å and 1 Cd at 2.64 Å. At a charge of 0, with one unpaired electron and 93% of the atoms' spin on one N, it has 3 Mg at 2.05 Å, where Se had 3 Mg at 2.58 Å and 1 Cd at 2.64 Å (of which 1 Cd is now 3.90 Å away), and lies 0.5 Å off the site, and one Cd atom has moved 0.8 Å away from the defect's site. At a charge of +2, with one unpaired electron and 90% of the atoms' spin on one Se and one N, it has 1 Se at 1.86 Å and 3 Mg at 2.15 Å, where Se had 3 Mg at 2.58 Å and 1 Cd at 2.64 Å (of which 1 Cd is now 4.43 Å away), and lies 0.7 Å off the site, and one Se atom has moved 1.6 Å towards the defect's site. At a charge of +3, it has 1 Se at 1.86 Å and 3 Mg at 2.14 Å, where Se had 3 Mg at 2.58 Å and 1 Cd at 2.64 Å (of which 1 Cd is now 4.42 Å away), and lies 0.7 Å off the site, and one Se atom has moved 2.1 Å towards the defect's site, and two Se have formed a bond of 2.51 Å.", "With self-interaction taken out, the study in r²SCAN traps a hole 0.37 eV from the valence-band top, at a charge of 0. Methods can differ by half an eV or more on such a carrier, even on one structure.", "That near the valence-band top, and at so high a charge, (+3/+2) and (+2/0) may not lie in the gap at all, given the error of the correction for the cell's size."]}, "run_times": {"this_property": ["Our DFT code, r²SCAN single point, 2 runs (4 atoms): 7 s (108 k-points) and 9 s (450 k-points) on 4 vCPUs (AMD EPYC).", "Our DFT code, r²SCAN single point with band energies, 2 runs (4 atoms, 108 k-points): 6 s (bands at 3 k-points) and 8 s (bands at 69 k-points) on 4 vCPUs (AMD EPYC).", "Our DFT code, HSE06 single point (4 atoms, 108 k-points): 12 s on 16 vCPUs (Intel Xeon).", "Our DFT code, r²SCAN single point with band energies (4 atoms, 240 k-points, bands at 4 k-points): 10 s on 4 vCPUs (Intel Xeon).", "Our DFT code, r²SCAN DFPT Γ-point phonons, permittivity and Born charges with their ground state (4 atoms, 196 k-points, further k-points of its own for the field's response): 58 s on 4 vCPUs (Intel Xeon).", "pydefect, finite-size charge corrections, 33 runs: 1 to 3 s each on 4 vCPUs (AMD EPYC), summing to 66 s.", "Its runs, timed or not, include those on the perfect crystal, and the semilocal search for the defect's structures."]}}